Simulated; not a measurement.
{"formula": "La6IrSn2", "space_group": "P-62m", "property": "magnetic ground state among collinear orders", "method": {"name": "r²SCAN", "program": "dft", "known_error": "On metals with no moment on V to Ni or in an f shell in our tests, it told rightly whether a magnet has a net moment or is an antiferromagnet in 4 of 7, gave moments to 7 of 18 that have no magnetic order, and made weak magnets' moments several times too large. Its competing phases and elements may have used any of our builds. Put on one zero, their energies agreed within 0.13 meV per atom in nine of ten, but about one magnetic run in fifty ended in another state."}, "notes": ["The moments are spins alone, and a site's is that within a sphere whose radius is about 0.4 of its atom's shortest bond.", "A label such as La1 counts that element's sites, in the structure's order.", "The values with spin–orbit coupling rest on a further run, with no atom moved and the spins started along c. All the others leave it out.", "r²SCAN can give a metal moments that are too large, or that the real one lacks, and can choose the wrong order."], "caution": "Some of these results are doubtful; see the notes after them.", "values": {"magnetic_order": "antiferromagnetic", "kind_of_order_is_decided_in_this_method": true, "net_moment_μB_per_formula_unit": 0.0, "site_moments_μB": {"La1": [0.29, -0.29, 0.25, -0.25, 0.17, -0.17], "La2": [0.14, -0.14, 0.04, -0.04, 0.02, -0.02], "Sn": [0.03, -0.03]}, "with_spin_orbit": {"sizes_of_spin_moments_μB": {"La": {"from": 0.02, "to": 0.29}}}, "without_it_on_the_same_k_points": {"sizes_of_spin_moments_μB": {"La": {"from": 0.02, "to": 0.3}}}, "list_of_orders": [{"order": "the ground state's order (spins opposed in 1/3 of the La1–La1 pairs at 4.52 Å)", "energy_meV_per_magnetic_atom": -12.1}, {"order": "parallel spins (0.2 μB on only 2/3 of the La)", "energy_meV_per_magnetic_atom": -3.8}, {"order": "parallel spins", "energy_meV_per_magnetic_atom": 0}, {"order": "no moments", "energy_meV_per_magnetic_atom": 16.2}]}, "structure": {"cell": {"a": 8.669, "c": 4.398}, "sites": [["La", "3f", 0.4081, 0, 0], ["La", "3g", 0.7639, 0, 0.5], ["Ir", "1a", 0, 0, 0], ["Sn", "2d", "1/3", "2/3", 0.5]], "relaxed_in": "r²SCAN", "starting_structure": "a calculated one from the Alexandria database"}, "ground_state": {"method": "r²SCAN", "program": "dft", "energy_above_hull_meV_per_atom": 55}, "notes_on_the_results": {"notes": ["By their coarse meshes of k-points, the list's energies can be several meV off.", "Spins are parallel out to 4.40 Å, and opposed in 1/3 of the La1–La1 pairs at 4.55 Å and in 2/3 at 6.13 Å. The spins form (100) layers 1.4 to 3.1 Å apart, three up and three down.", "This is the lowest state found from eight collinear starts. The list's distances and energies, per magnetic atom, are from rougher runs with fewer k-points, on the structure relaxed from parallel spins. With the two compared states relaxed and with the full k-points, this state lies 12.7 meV per magnetic atom below the state that is the list's zero. The atoms that count as magnetic here are half of the La.", "In its magnetic order, a distortion shifts atoms by up to 0.04 Å, which is averaged out in the structure that is given."]}}